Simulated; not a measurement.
{"property": "hyperfine couplings of a paramagnetic defect, as ESR and ENDOR would see them", "host": "zinc-blende GaP", "formula": "GaP", "defect": "a vacancy of Ga", "symbol": "v_Ga", "charge": -2, "spin_S": "1/2", "method": "Every coupling is calculated by DFT, and not measured, in the plane-wave PAW program VASP 6.6.1 (a patched build), with the tensors as in Szász, Hornos, Marsman and Gali (Phys. Rev. B 88, 075202). Each is under its method's name: the screened hybrid HSE06; DD-PBE0, an unscreened hybrid with a share of 1/ε∞ = 0.107 of exact exchange (with ε∞ from r²SCAN in our DFT code); the meta-GGA r²SCAN; or the GGA PBEsol. With less exact exchange a trapped carrier tends to spread further. The cell has 216 sites, on r²SCAN's lattice from our DFT code, with one mean-value k-point, a cutoff of 280 eV and the PAW files Ga_GW and P_GW. The starting structure and the spin came from an earlier search over sites, shapes and spins, in r²SCAN and HSE06 in our DFT code. HSE06 relaxed it at that spin, aiming at forces under 0.05 eV/Å. Each method was then made self-consistent at that one structure and spin, from HSE06's orbitals. To show the one k-point's error, which is probably smaller in the hybrids, PBEsol was also run on a 2×2×2 Monkhorst–Pack mesh. It leaves out the frozen core's polarisation at Ga and P. No quadrupole coupling is given for Ga, as the field gradient there depends too much on the PAW file or on spin–orbit coupling. The calculation is scalar-relativistic, with no spin–orbit coupling, and so has no g shift and no orbital term. It has no vibrations either. Nuclear spins, moments and abundances are from EasySpin's table, after Stone (IAEA INDC(NDS)-0658 and 0650).", "lab_check": "For nuclei other than transition-metal guests' own, the method passed its check against 73 measured couplings of 45 centres: HSE06's median error in a coupling's size was 7%, with 65 within 30%. DD-PBE0's was 7%, r²SCAN's 10% and PBEsol's 19%. HSE06's median error in 16 measured quadrupole couplings' sizes was 8%, and 58 of 71 centres had the point group of their source's model. Signs weren't checked, and many of the measured values were read from abstracts or from others' tables. Another 8 measured centres have no finished calculation.", "known_error": "In tests in HSE06 on a few centres, the largest coupling of the atom with the most spin changed by up to 7% in a cell twice as large (5 centres, in SiC, AlN, Si₃N₄ and HfO₂), by up to 3% with a higher cutoff and finer grids (9 centres), and by under 1% when relaxed further (10). In the first two of those tests, weaker couplings changed by up to 11% and 6%. All of those were at the Γ point. For five more centres in smaller cells of InGaZnO₄, In₂O₃ and ZnO, three of them at a mean-value point, the higher cutoff and finer grids changed none by over 4%. In narrower gaps the spin reaches further, and the errors are larger: for Se⁺ in Si, in PBEsol, 512 sites on a mesh changed the nearest Si's coupling by about 20%, and a weaker one by over a factor of two. Each PAW file was tested on a few small radicals or free ions, against all-electron X2C in PySCF in the same functional, with the coupling's operator by our own code. Each isotope below has VASP's error in a for the worst test with s-like spin, and for the worst with pure p or d spin, whose a comes from polarisation alone, where there was such a test. Those errors are percentages of the all-electron HSE06 value, and a positive one lies on the side away from zero. With p or d spin, much of r²SCAN's and PBEsol's difference from HSE06 in a is this error in the core's treatment, so b and the atoms' spins compare the functionals more fairly. The field gradients weren't tested in that way. Quadrupole couplings of B, Zn, Ga, Ge and In may be somewhat off. Searching 61 defects again, with three times the random moves, found a lower state at 7 of their 183 stable charges (4%).", "definitions": "Couplings are for H = S·A·I, with the state's whole spin S, and include the sign of the isotope's magnetic moment. The isotropic part a is the contact term. The axial part b is half of the dipolar principal value of largest size, so an axial tensor has a + 2b along its axis and a − b across it. At g = 2, 28.0 MHz splits a line by 1 mT. Vzz is the electric field gradient's principal value of largest size, and η is |Vxx − Vyy|/|Vzz|. In the methods other than HSE06, b and Vzz are from the principal values whose axes lie nearest to HSE06's. An atom's spin is the net spin, in electrons, of all the space that is nearer to it than to any other atom, so a vacancy's is shared among its neighbours. The parts by angular momentum are those within its PAW sphere, which misses much of a diffuse orbital and can take in some of a neighbour's. Places are in Å from the defect's middle. They and the axes are in the Cartesian frame of the primitive cell below. A small v is a vacancy.", "structure_in_HSE06": {"in_words": "A 4-fold site of Ga is empty.", "atoms_as_element_x_y_z_spin": ["P -1.26 1.22 -1.22 0.03", "P 1.21 -1.28 -1.22 0.03", "P 1.21 1.22 1.27 0.03", "P -1.36 -1.37 1.37 0.63"]}, "spin_on_all_atoms_by_element": {"HSE06": {"Ga": 0.08, "P": 0.92}, "DD-PBE0": {"Ga": 0.09, "P": 0.91}, "r²SCAN": {"Ga": 0.08, "P": 0.92}, "PBEsol": {"Ga": 0.12, "P": 0.89}, "PBEsol on the mesh": {"Ga": 0.12, "P": 0.88}}, "isotopes": {"³¹P": {"I": "1/2", "γ/2π_MHz/T": 17.251, "natural_abundance_percent": 100.0, "tests_on_radicals": {"with s-like spin": {"all_electron_a_in_HSE06_MHz": 1159, "VASP's_error_percent": {"HSE06": 2, "r²SCAN": -4, "PBEsol": 3}}, "with pure p spin": {"all_electron_a_in_HSE06_MHz": 131, "VASP's_error_percent": {"HSE06": 14, "r²SCAN": -21, "PBEsol": 31}}, "VASP's_error_in_b_in_HSE06_percent": -1}}, "⁶⁹Ga": {"I": "3/2", "γ/2π_MHz/T": 10.248, "Q_barn": 0.171, "natural_abundance_percent": 60.108, "tests_on_radicals": {"with s-like spin": {"all_electron_a_in_HSE06_MHz": 1783, "VASP's_error_percent": {"HSE06": 1, "r²SCAN": -4, "PBEsol": 1}}, "with pure p spin": {"all_electron_a_in_HSE06_MHz": -310, "VASP's_error_percent": {"HSE06": 6, "r²SCAN": 39, "PBEsol": 2}}, "VASP's_error_in_b_in_HSE06_percent": 3}}}, "about_the_shells": "No symmetry was imposed on the runs. The approximate point group has those of the crystal's operations that keep the nearby atoms within 0.07 Å (0.2 Å in a flexible network, if its bonds match), and the main spins and their couplings within 15%, in HSE06 or on a mesh if one was run. Spins and tensors are averaged over it, since the supercell and its k-point often have less symmetry than the defect. Where they split like nuclei by more than that, the group found is too low. A shell is the nuclei of one element that lie about as far from the defect's middle and whose principal values match within about 5% of the largest, by symmetry or by chance. Its values are their mean, and its place, neighbours and axis are those of one of them. Only the defect's own atoms, those with the most spin and the most strongly coupled are given, and none that lies nearly as close to the defect's image in the next cell. The values are for one frozen structure, whose spin can be gathered on fewer atoms than ESR finds. A real centre that hops or tunnels between like distortions shows their average, and one on another of the host's sites may differ.", "approximate_point_group": "C3v", "shells": [{"nucleus": "³¹P", "count": 1, "role": "the one with the most spin in HSE06", "place_Å": "-1.36 -1.37 1.37", "neighbours": "3 Ga at 2.35 to 2.36 Å", "spin_on_each_atom": {"HSE06": 0.63, "DD-PBE0": 0.559, "r²SCAN": 0.579, "PBEsol": 0.456, "PBEsol on the mesh": 0.454}, "spin_in_its_sphere_in_HSE06": {"s": 0.029, "p": 0.332, "d": -0.002}, "isotropic_a_MHz": {"HSE06": 487, "DD-PBE0": 411, "r²SCAN": 538, "PBEsol": 371, "PBEsol on the mesh": 371}, "axial_b_MHz": {"HSE06": 213, "DD-PBE0": 191, "r²SCAN": 195, "PBEsol": 155, "PBEsol on the mesh": 154}, "principal_values_in_HSE06_MHz": [914, 274, 274], "axis_of_b_in_HSE06": "-0.58 -0.58 0.58"}, {"nucleus": "³¹P", "count": 3, "place_Å": "1.21 -1.28 -1.22", "from_the_nearest_atom_with_the_most_spin_Å": 3.64, "neighbours": "3 Ga at 2.32 to 2.34 Å", "spin_on_each_atom": {"HSE06": 0.032, "DD-PBE0": 0.038, "r²SCAN": 0.037, "PBEsol": 0.043, "PBEsol on the mesh": 0.047}, "spin_in_its_sphere_in_HSE06": {"s": 0.003, "p": 0.016, "d": 0.001}, "isotropic_a_MHz": {"HSE06": 67.5, "DD-PBE0": 64.0, "r²SCAN": 76.1, "PBEsol": 62.8, "PBEsol on the mesh": 71.1}, "axial_b_MHz": {"HSE06": 10.4, "DD-PBE0": 12.1, "r²SCAN": 11.7, "PBEsol": 13.4, "PBEsol on the mesh": 13.6}, "principal_values_in_HSE06_MHz": [88.2, 57.4, 56.8], "axis_of_b_in_HSE06": "-0.69 0.23 0.69"}, {"nucleus": "³¹P", "count": 3, "place_Å": "-4.07 -1.35 4.07", "from_the_nearest_atom_with_the_most_spin_Å": 3.83, "neighbours": "4 Ga at 2.36 to 2.39 Å", "spin_on_each_atom": {"HSE06": 0.041, "DD-PBE0": 0.042, "r²SCAN": 0.042, "PBEsol": 0.042, "PBEsol on the mesh": 0.04}, "spin_in_its_sphere_in_HSE06": {"s": 0.003, "p": 0.024}, "isotropic_a_MHz": {"HSE06": 44.1, "DD-PBE0": 38.5, "r²SCAN": 50.1, "PBEsol": 37.3, "PBEsol on the mesh": 39.4}, "axial_b_MHz": {"HSE06": 16.2, "DD-PBE0": 16.7, "r²SCAN": 16.5, "PBEsol": 16.3, "PBEsol on the mesh": 15.5}, "principal_values_in_HSE06_MHz": [76.5, 28.3, 27.5], "axis_of_b_in_HSE06": "-0.65 -0.40 0.65"}, {"nucleus": "⁶⁹Ga", "count": 3, "place_Å": "-2.70 -2.70 -0.05", "from_the_nearest_atom_with_the_most_spin_Å": 2.36, "neighbours": "4 P at 2.36 to 2.39 Å", "spin_on_each_atom": {"HSE06": 0.011, "DD-PBE0": 0.011, "r²SCAN": 0.008, "PBEsol": 0.012, "PBEsol on the mesh": 0.013}, "spin_in_its_sphere_in_HSE06": {"s": -0.003, "p": -0.002, "d": 0.01}, "isotropic_a_MHz": {"HSE06": -42.2, "DD-PBE0": -34.2, "r²SCAN": -35.5, "PBEsol": -22.4, "PBEsol on the mesh": -21.3}, "axial_b_MHz": {"HSE06": 2.72, "DD-PBE0": 2.63, "r²SCAN": 2.08, "PBEsol": 2.4, "PBEsol on the mesh": 2.39}, "principal_values_in_HSE06_MHz": [-46.6, -43.2, -36.7], "axis_of_b_in_HSE06": "0.55 0.55 0.63"}, {"nucleus": "⁶⁹Ga", "count": 3, "place_Å": "2.63 2.64 0.08", "from_the_nearest_atom_with_the_most_spin_Å": 5.8, "neighbours": "4 P at 2.33 to 2.40 Å", "spin_on_each_atom": {"HSE06": 0.01, "DD-PBE0": 0.011, "r²SCAN": 0.011, "PBEsol": 0.012, "PBEsol on the mesh": 0.012}, "spin_in_its_sphere_in_HSE06": {"s": 0.002, "p": 0.008, "d": 0.002}, "isotropic_a_MHz": {"HSE06": 30.4, "DD-PBE0": 29.2, "r²SCAN": 31.0, "PBEsol": 27.6, "PBEsol on the mesh": 31.2}, "axial_b_MHz": {"HSE06": 3.6, "DD-PBE0": 3.94, "r²SCAN": 4.04, "PBEsol": 4.16, "PBEsol on the mesh": 3.93}, "principal_values_in_HSE06_MHz": [37.6, 27.0, 26.6], "axis_of_b_in_HSE06": "-0.54 -0.54 0.65"}, {"nucleus": "⁶⁹Ga", "count": 3, "place_Å": "-5.44 -5.44 0.00", "from_the_nearest_atom_with_the_most_spin_Å": 5.93, "neighbours": "4 P at 2.36 to 2.37 Å", "spin_on_each_atom": {"HSE06": 0.007, "DD-PBE0": 0.007, "r²SCAN": 0.006, "PBEsol": 0.007, "PBEsol on the mesh": 0.007}, "spin_in_its_sphere_in_HSE06": {"s": 0.001, "p": 0.005, "d": 0.001}, "isotropic_a_MHz": {"HSE06": 8.01, "DD-PBE0": 7.18, "r²SCAN": 7.42, "PBEsol": 7.9, "PBEsol on the mesh": 10.4}, "axial_b_MHz": {"HSE06": 2.39, "DD-PBE0": 2.34, "r²SCAN": 2.36, "PBEsol": 2.18, "PBEsol on the mesh": 2.15}, "principal_values_in_HSE06_MHz": [12.8, 5.84, 5.41], "axis_of_b_in_HSE06": "0.56 0.56 0.61"}, {"nucleus": "⁶⁹Ga", "count": 3, "place_Å": "-2.71 -5.44 2.72", "from_the_nearest_atom_with_the_most_spin_Å": 4.5, "neighbours": "4 P at 2.36 to 2.37 Å", "spin_on_each_atom": {"HSE06": -0.001, "DD-PBE0": -0.001, "r²SCAN": -0.002, "PBEsol": 0.0, "PBEsol on the mesh": 0.0}, "spin_in_its_sphere_in_HSE06": {"s": -0.001, "p": -0.002, "d": 0.001}, "isotropic_a_MHz": {"HSE06": -9.54, "DD-PBE0": -8.9, "r²SCAN": -10.1, "PBEsol": -8.18, "PBEsol on the mesh": -8.02}, "axial_b_MHz": {"HSE06": -0.28, "DD-PBE0": -0.26, "r²SCAN": -0.4, "PBEsol": -0.25, "PBEsol on the mesh": -0.24}, "principal_values_in_HSE06_MHz": [-10.1, -9.43, -9.09], "axis_of_b_in_HSE06": "0.71 0.00 0.71"}, {"nucleus": "⁶⁹Ga", "count": 6, "place_Å": "2.67 -2.67 -0.08", "from_the_nearest_atom_with_the_most_spin_Å": 4.48, "neighbours": "4 P at 2.32 to 2.39 Å", "spin_on_each_atom": {"HSE06": -0.001, "DD-PBE0": 0.0, "r²SCAN": -0.001, "PBEsol": 0.001, "PBEsol on the mesh": 0.001}, "isotropic_a_MHz": {"HSE06": -8.49, "DD-PBE0": -7.89, "r²SCAN": -9.15, "PBEsol": -6.91, "PBEsol on the mesh": -6.25}, "axial_b_MHz": {"HSE06": -0.26, "DD-PBE0": -0.21, "r²SCAN": -0.3, "PBEsol": -0.17, "PBEsol on the mesh": -0.18}, "principal_values_in_HSE06_MHz": [-9.01, -8.47, -8.0]}], "agreement_between_methods": {"about": "Each is against HSE06. The overlap is 1 − Σ|s − s′|/Σ(|s| + |s′|) over all atoms, and is 1 where their spins are the same. The counts and the mean are over the shells above that have a principal value of 5 MHz or more in HSE06, and the mean is of the changes' sizes, in the principal value whose axis lies nearest to that of HSE06's largest.", "DD-PBE0": {"overlap_of_the_atoms'_spins": 0.93, "shells_with_the_same_sign_of_a": "8 of 8", "same_strongest_shell": true, "mean_change_in_the_largest_principal_value_percent": 8}, "r²SCAN": {"overlap_of_the_atoms'_spins": 0.94, "shells_with_the_same_sign_of_a": "8 of 8", "same_strongest_shell": true, "mean_change_in_the_largest_principal_value_percent": 8}, "PBEsol": {"overlap_of_the_atoms'_spins": 0.83, "shells_with_the_same_sign_of_a": "8 of 8", "same_strongest_shell": true, "mean_change_in_the_largest_principal_value_percent": 15}}, "host_crystal": {"space_group": "F-43m", "primitive_cell_Å": ["2.7260 -2.7260 0.0000", "-2.7260 0.0000 -2.7260", "2.7260 2.7260 0.0000"], "supercell_matrix": [[-3, -6, -3], [-3, 0, 3], [-3, 0, -3]], "nearest_image_Å": 16.4}, "run_times": ["a rough start in PBEsol or PBEsol+U, an HSE06 relaxation, and the couplings in HSE06 and then in the three other methods, and in PBEsol on a mesh, in VASP (215 atoms): 5,439 s on 32 vCPUs (AMD EPYC)."]}